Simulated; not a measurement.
{"formula": "MgRh4Ir3", "space_group": "C2/m", "property": "electric field gradients and quadrupole couplings", "method": {"name": "r²SCAN", "program": "dft", "known_error": "These runs use's own PAW data, which differ from the ground state's."}, "notes": ["The gradients are for atoms at rest. Vzz is the tensor's principal value of largest size. A coupling is the size of eQVzz/h, for the isotope's tabulated quadrupole moment Q (Stone, IAEA, INDC(NDS)-0833, 2021). A site's number counts its element's sites in the structure's order.", "Spin–orbit coupling is left out, which can move the gradients at and beside Ir. In our tests it moved some heavy elements' by next to nothing, and Bi's in Bi₂Se₃ by over half."], "caution": "Some of these results are doubtful; see the notes after them.", "values": {"sites": {"Mg": {"Vzz_1e21_V_per_m2": 0.53, "asymmetry": 0.0, "isotope": "25Mg", "quadrupole_coupling_size_MHz": 2.56, "highest_NQR_line_MHz": 0.767}, "Rh1": {"Vzz_1e21_V_per_m2": 4.98, "asymmetry": 0.77}, "Rh2": {"Vzz_1e21_V_per_m2": -1.18, "asymmetry": 0.05}, "Ir1": {"Vzz_1e21_V_per_m2": 15.8, "asymmetry": 0.47, "Vzz_axis": "towards a neighbouring Rh", "isotope": "191Ir", "quadrupole_coupling_size_MHz": 311, "highest_NQR_line_MHz": 161}, "Ir2": {"Vzz_1e21_V_per_m2": 5.62, "asymmetry": 0.44, "Vzz_axis": "at 90° to its shortest bond (to Ir)", "isotope": "191Ir", "quadrupole_coupling_size_MHz": 111, "highest_NQR_line_MHz": 57.2}}}, "structure": {"cell": {"a": 9.376, "b": 5.418, "c": 4.699, "beta": 109.51}, "sites": [["Mg", "2a", 0, 0, 0], ["Rh", "4e", 0.25, 0.25, 0], ["Rh", "4i", 0.2525, 0, 0.5117], ["Ir", "2b", 0, 0.5, 0], ["Ir", "4h", 0, 0.2544, 0.5]], "relaxed_in": "r²SCAN", "starting_structure": "a calculated one from the Alexandria database"}, "ground_state": {"method": "r²SCAN", "program": "dft", "energy_above_hull_meV_per_atom": 31, "magnetic_order": "none"}, "notes_on_the_results": {"notes": ["By Löwdin's projections in the DFT code, Ir1's d orbitals hold 7.93 electrons, and dxy + dx²−y² − (dxz + dyz)/2 − dz² is +0.30, with z along the axis of Vzz; Ir2's d orbitals hold 7.96 electrons, and dxy + dx²−y² − (dxz + dyz)/2 − dz² is +0.08, with z along the axis of Vzz. These counts move charge from anions to cations, so they compare only between sites with like neighbours, and to about 0.03 electron. A positive imbalance makes Vzz more positive, but uneven p orbitals, which aren't counted, often outweigh it.", "The gradient at Ir1 and Ir2 is less sure than the known error says.", "At Mg, Rh1 and Rh2, a coarser mesh of k-points may change the gradient by up to a quarter, or by 0.04 × 10²¹ V/m² where it is small."]}, "run_times": {"this_property": ["r²SCAN single point with electric field gradients (8 atoms, 3,840 k-points): 34 s on 16 vCPUs (Intel Xeon).", "r²SCAN single point with electric field gradients on a coarser k-mesh as a check (8 atoms, 1,680 k-points): 3.1 min on 4 vCPUs (Intel Xeon).", "r²SCAN single point (8 atoms, 825 k-points): 16 s on 16 vCPUs (AMD EPYC).", "Together these used 26 vCPU-minutes."]}}